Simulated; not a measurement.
{"formula": "Sr2Pd3Ga4Ge", "space_group": "P-4m2", "property": "electric field gradients and quadrupole couplings", "method": {"name": "r²SCAN", "program": "our DFT code", "known_error": "In our tests on 74 crystals, 83 quadrupole couplings of various elements lay typically 10% from the measured ones, and within 25% four times in five, though small ones can be far off."}, "notes": ["The gradients are for atoms at rest. Vzz is the tensor's principal value of largest size. A coupling is the size of eQVzz/h, for the isotope's tabulated quadrupole moment Q (Stone, IAEA, INDC(NDS)-0833, 2021). A site's number counts its element's sites in the structure's order."], "caution": "Some of these results are doubtful; see the notes after them.", "values": {"sites": {"Sr": {"Vzz_1e21_V_per_m2": 2.56, "asymmetry": 0.83, "isotope": "87Sr", "quadrupole_coupling_size_MHz": 18.9, "highest_NQR_line_MHz": 2.96}, "Pd1": {"Vzz_1e21_V_per_m2": 0.91, "asymmetry": 0.0, "isotope": "105Pd", "quadrupole_coupling_size_MHz": 14.5, "highest_NQR_line_MHz": 4.36}, "Pd2": {"Vzz_1e21_V_per_m2": -3.73, "asymmetry": 0.08, "isotope": "105Pd", "quadrupole_coupling_size_MHz": 59.5, "highest_NQR_line_MHz": 17.8}, "Ga1": {"Vzz_1e21_V_per_m2": -1.53, "asymmetry": 0.0, "Vzz_axis": "along c", "isotope": "69Ga", "quadrupole_coupling_size_MHz": 6.34, "highest_NQR_line_MHz": 3.17}, "Ga2": {"Vzz_1e21_V_per_m2": -1.59, "asymmetry": 0.0, "Vzz_axis": "along c", "isotope": "69Ga", "quadrupole_coupling_size_MHz": 6.59, "highest_NQR_line_MHz": 3.29}, "Ga3": {"Vzz_1e21_V_per_m2": 2.8, "asymmetry": 0.95, "Vzz_axis": "at right angles to c", "isotope": "69Ga", "quadrupole_coupling_size_MHz": 11.6, "highest_NQR_line_MHz": 6.6}, "Ge": {"Vzz_1e21_V_per_m2": -9.8, "asymmetry": 0.0, "isotope": "73Ge", "quadrupole_coupling_size_MHz": 46.4, "highest_NQR_line_MHz": 7.74}}}, "structure": {"cell": {"a": 4.352, "c": 10.636}, "sites": [["Sr", "2g", 0, 0.5, 0.2497], ["Pd", "1a", 0, 0, 0], ["Pd", "2g", 0, 0.5, 0.6252], ["Ga", "1c", 0.5, 0.5, 0.5], ["Ga", "1d", 0, 0, 0.5], ["Ga", "2g", 0, 0.5, 0.8642], ["Ge", "1b", 0.5, 0.5, 0]], "relaxed_in": "r²SCAN", "starting_structure": "a calculated one from the Alexandria database"}, "ground_state": {"method": "r²SCAN", "program": "our DFT code", "energy_above_hull_meV_per_atom": 53, "magnetic_order": "none"}, "notes_on_the_results": {"notes": ["By Löwdin's projections, Ga1's p orbital along the axis of Vzz holds 0.74 electrons, and the two across it 0.67 each on average; Ga2's p orbital along the axis of Vzz holds 0.74 electrons, and the two across it 0.67 each on average; Ga3's p orbital along the axis of Vzz holds 0.67 electrons, and the two across it 0.75 each on average. These counts move charge from anions to cations, so they compare only between sites with like neighbours, and to about 0.03 electron. In our tests an imbalance of under 0.2 electron followed the gradient poorly.", "The gradient at Pd1 and Pd2 is what is left of large parts that cancel. In our repeats of gradients over 0.3 × 10²¹ V/m² that passed our other checks, our DFT code's and VASP's sizes differed by over a quarter at 3 of 36 sites of Pd and 12 of 55 of Pt.", "At Sr, Pd1, Pd2 and Ge, a coarser mesh of k-points may change the gradient by up to a quarter, or by 0.04 × 10²¹ V/m² where it is small.", "Where the asymmetry is near 1, Vzz's sign and axis say little."]}, "run_times": {"this_property": ["Our DFT code, r²SCAN single point with electric field gradients, 2 runs (10 atoms): 20 s (968 k-points) and 27 s (1,960 k-points) on 16 vCPUs (AMD EPYC).", "Our DFT code, r²SCAN single point (10 atoms, 432 k-points): 49 s on 4 vCPUs (AMD EPYC).", "Together these used 16 vCPU-minutes."]}}